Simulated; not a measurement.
{"material": "a (001) superlattice of anatase TiO₂ and SnO₂, with 3 and 1 planes of cations in turn, stress-free", "wanted": "its permittivity, soft modes and gap, as a capacitor's dielectric", "series": ["a (001) superlattice of anatase TiO₂ and SnO₂, stress-free: the number of planes of each changes", "a (001) superlattice of anatase TiO₂ and another oxide, with 3 and 1 planes of cations in turn, stress-free: that oxide changes", "a (hkl) superlattice of anatase TiO₂ and SnO₂, with 3 and 1 planes of cations in turn, stress-free: the layers' plane changes"], "method": "Plane-wave PAW DFT in VASP 6.6.1 (a patched build, r10), at 0 K and without spin, in a neutral periodic cell, Ti₆Sn₂O₁₆. It has a cutoff of 600 eV, mostly the GW potentials, a correction for Pulay stress, and 8 k-points, moved a quarter of a step off Γ. The learned potential PET-MAD searched for distortions from 34 shaken starts, and PBEsol relaxed its lowest minimum. Each functional relaxed the atoms and the lattice itself, and went on downhill wherever a vibration at Γ was unstable, alone or with a strain, whose stiffness was taken from the learned potential. So only distortions with this cell's period were tried. Force constants are by central differences: along all 69 directions in PBEsol, and along the soft and polar ones (16 in r²SCAN+rVV10 and 16 in the LDA) in the others, with PBEsol's between the rest. Optical permittivities and Born charges are by perturbation theory, which VASP doesn't have for meta-GGAs. So each permittivity that is labelled r²SCAN+rVV10 has that functional's structure and forces, but PBEsol's optical part and Born charges on that structure. For fields of 1 MV/cm, the atoms are relaxed at fixed strain under the field's forces on their zero-field Born charges, with the symmetry that the field leaves. Gaps are on a finer mesh through Γ. A hybrid's is for the r²SCAN+rVV10 structure, as PBEsol's gap there plus the hybrid's change from it on a coarse mesh. The dielectric-dependent hybrid is PBE0 with its share of exact exchange set to 1 over PBEsol's mean optical permittivity there.", "definitions": "Permittivities are relative and at fixed strain, for one domain with classical ions at 0 K, and have no part from moving walls, hopping defects or carriers. a, b and c are the conventional axes of the ideal anatase structure, as this cell deforms them. Where it shears them, values along a, b and c are along the three perpendicular directions that lie nearest to them. A mean is a third of the trace. A numerical range is for every force constant being 0.1 eV/Å² stiffer or softer, and a permittivity is given as over a value where a direction that carries a dipole is too flat to resolve. The permittivity between two fields is the change in electric displacement over the change in field, each applied to the relaxed cell. An axis's soft mode is the lowest transverse vibration that gives at least a tenth of the ions' permittivity along it, or else the one that gives most. Where several give about a tenth, a slight change in the forces can change which that is. A negative frequency is an imaginary one. A polar distortion is one that allows a polarisation which the ions on their ideal sites wouldn't, and may be only a dopant's off-centring. Shifts are from the nearest ideal sites, less the anions' mean shift. Their polarisation has no part from the electrons, and includes that of the atoms that move around a dopant or vacancy, which isn't ferroelectricity. Space groups hold within 0.012 Å, and coordinations are Hoppe's effective ones. A cell's framework is the bonds of the cations on Ti's sites, up to 1.3 times each one's mean length. The cell counts as its phase while it keeps most of the ideal framework's bonds, gains few others, and keeps roughly its shape, so it may be tilted, distorted, or rebuilt around a dopant.", "known_errors": ["Against measurements, where the first method is judged by marks that were set beforehand. In these checks alone, a cell with any polar distortion counts as having a 1/ε of 0, since none of the measured crystals is ferroelectric.", "1/ε of rutile, anatase, SnO₂ and GeO₂ at room temperature, in r²SCAN+rVV10, PBEsol and the LDA: 7 values are off by a mean 27%, 31% and 21%, or with signs −23%, −31% and −19% (mark 20%). That misses.", "1/ε of rutile, titanates and BaZrO₃ under 50 K, in r²SCAN+rVV10, PBEsol and the LDA: 6 values are off by a mean 32%, 49% and 31%, or with signs −27%, −49% and −2.7% (mark 20%). That misses.", "1/ε between undoped oxides or their axes, in r²SCAN+rVV10, PBEsol and the LDA: 20 changes are off by 23%, 24% and 26% of their mean size (mark 50%); the sign is right in 20, 20 and 20 of 20 (mark 80%). That passes. Scored again afterwards, with each polar cell's own permittivity: 20 changes are off by 24%, 26% and 26% of their mean size; the sign is right in 20, 19 and 20 of 20.", "SrTiO₃'s permittivity between ±1 MV/cm at room temperature, from a fit that is probably extrapolated, and which of two directions in rutile a field lowers more, in r²SCAN+rVV10, PBEsol and the LDA: 1 value is off by 39%, 54% and 17%, or with signs 39%, 54% and 17% (mark 30%); the sign is right in 1, 1 and 1 of 1 (mark 100%). That misses.", "Undoped oxides' soft modes at room temperature, in r²SCAN+rVV10, PBEsol and the LDA: 11 values are off by a mean 17%, 27% and 15%, or with signs −14%, −27% and −9% (mark 15%). That misses.", "Undoped oxides' lattice constants at room temperature, in r²SCAN+rVV10, PBEsol and the LDA: 12 values are off by a mean 0.2%, 0.3% and 1.2%, or with signs −0.2%, −0.3% and −1.2% (mark 0.5%). That passes.", "Undoped oxides' optical permittivity, which for the first method is PBEsol's on its structure, in r²SCAN+rVV10, PBEsol and the LDA: 7 values are off by a mean 15%, 16% and 15%, or with signs 15%, 16% and 15% (mark 10%). That misses.", "Undoped oxides' gaps, mostly optical ones, in HSE06, the dielectric-dependent hybrid, r²SCAN+rVV10, PBEsol and the LDA: 18 values are off by a mean 8%, 6%, 29%, 42% and 40%, or with signs −2.6%, 3.0%, −29%, −42% and −40% (mark 10%); 11 changes are off by 38%, 20%, 38%, 48% and 43% of their mean size (mark 50%); the sign is right in 10, 11, 10, 9 and 10 of 11 (mark 80%). That passes.", "No superlattice has a check against measurements.", "A ferroelectric cell's permittivity is that of one frozen domain. So a dopant or strain that makes it more polar can lower it here, and yet raise it at room temperature, by bringing the Curie point nearer. No such permittivity has a check against measurements.", "A finer k-mesh moved a soft mode's force constant by up to 0.1 eV/Å² in rutile, anatase and SrTiO₃, which is about 3% of a permittivity of 100, and 30% of one of 1,000. Equivalent axes can differ by as much. Four cases were repeated whole on finer meshes, which moved their gaps by under 1%.", "In the first 63 repeats in Quantum ESPRESSO, with other potentials, PBEsol's 1/ε differed by a median 3%. Soft crystals differed more: KTaO₃'s permittivity was about 330 here and 2,500 there, and BaO's 109 and 75.", "The learned potential slightly favours polar forms. Of the first 135 cells that were searched again from another seed, two ended lower, by 1 and 4 meV per formula unit. "], "static_permittivity_normal_to_the_layers": {"r²SCAN+rVV10": 18.2, "PBEsol": 18.7, "LDA": 17.9}, "static_permittivity_along_a_b_c": {"r²SCAN+rVV10": [59.4, 59.4, 18.2], "PBEsol": [67.2, 67.2, 18.7], "LDA": [51.1, 51.1, 17.9]}, "mean_static_permittivity": {"r²SCAN+rVV10": 45.7, "PBEsol": 51.0, "LDA": 40.0}, "optical_permittivity_along_a_b_c": {"PBEsol on the r²SCAN+rVV10 structure": [6.11, 6.11, 5.62], "PBEsol": [6.11, 6.11, 5.63], "LDA": [6.11, 6.11, 5.59]}, "normal to the layers": {"static_permittivity's_numerical_range": {"r²SCAN+rVV10": [18.1, 18.3], "PBEsol": [18.7, 18.8], "LDA": [17.8, 17.9]}, "permittivity_between_fields_of_±1_MV_per_cm": {"r²SCAN+rVV10": 18.2, "PBEsol": 18.7, "LDA": 17.9}, "polarisation_gained_in_each_field_uC_per_cm2": {"r²SCAN+rVV10": [1.53, 1.53], "PBEsol": [1.57, 1.57], "LDA": [1.49, 1.49]}, "energy_stored_in_each_field_J_per_cm3": {"r²SCAN+rVV10": [0.76, 0.76], "PBEsol": [0.79, 0.79], "LDA": [0.75, 0.75]}}, "soft_mode_along_a_b_c_per_cm": {"r²SCAN+rVV10": [111, 111, 354], "PBEsol": [101, 101, 337], "LDA": [121, 121, 347]}, "its_share_of_the_ions'_permittivity": {"r²SCAN+rVV10": [0.28, 0.28, 0.36], "PBEsol": [0.31, 0.31, 0.32], "LDA": [0.22, 0.22, 0.3]}, "the_cell's_lowest_and_highest_optical_vibration_per_cm": {"PBEsol": [58, 803]}, "gap_eV": {"r²SCAN+rVV10": 2.52, "PBEsol": 2.14, "LDA": 2.12, "HSE06": 3.69, "dielectric-dependent hybrid": 3.66}, "dielectric-dependent_hybrid's_share_of_exact_exchange": 0.168, "space_group": {"r²SCAN+rVV10": "P-4m2", "PBEsol": "P-4m2", "LDA": "P-4m2"}, "a_b_c_A": {"r²SCAN+rVV10": [3.811, 3.811, 9.847], "PBEsol": [3.806, 3.806, 9.914], "LDA": [3.776, 3.776, 9.835]}, "angles_deg": {"r²SCAN+rVV10": [90.0, 90.0, 90.0], "PBEsol": [90.0, 90.0, 90.0], "LDA": [90.0, 90.0, 90.0]}, "volume_per_formula_unit_A3": {"r²SCAN+rVV10": 35.75, "PBEsol": 35.9, "LDA": 35.05}, "mean_polar_shift_of_Ti_along_a_b_c_A": {"r²SCAN+rVV10": [0.0, 0.0, 0.0], "PBEsol": [0.0, 0.0, 0.0], "LDA": [0.0, 0.0, 0.0]}, "what_explains_them_in_r²SCAN+rVV10": {"by_element": {"Ti": {"mean_bond_A": 1.957, "shortest_bond_A": 1.943, "coordination": 6.0, "largest_shift_A": 0.12, "mean_PBEsol_born_charge_along_a_b_c_e": [6.49, 6.49, 5.26]}, "Sn": {"mean_bond_A": 2.024, "shortest_bond_A": 1.989, "coordination": 5.8, "largest_shift_A": 0.0, "mean_PBEsol_born_charge_along_a_b_c_e": [4.0, 4.0, 5.19]}, "O": {"largest_shift_A": 0.16, "mean_PBEsol_born_charge_along_a_b_c_e": [-2.93, -2.93, -2.62]}}, "framework's_bonds": {"ideal": 48, "lost": 0, "new": 0}, "valence_edge": {"over_the_mean_potential_at_the_oxygen_cores_eV": 122.3, "elements'_shares": {"O": 0.97}}, "conduction_edge": {"over_the_mean_potential_at_the_oxygen_cores_eV": 124.83, "elements'_shares": {"Ti": 0.98}}}, "changes": {"from": "anatase TiO₂, stress-free", "1000 over the mean static permittivity": {"r²SCAN+rVV10": 0.9, "PBEsol": 0.3, "LDA": 2.6, "methods_agree_on_the_sign": "too close to tell"}, "the gap, in eV": {"r²SCAN+rVV10": -0.03, "PBEsol": 0.0, "LDA": 0.01, "HSE06": 0.0, "dielectric-dependent hybrid": 0.16, "methods_agree_on_the_sign": "no"}}, "r²SCAN+rVV10_structure": {"cell_A": [[3.811, 3.811, 0.0], [3.811, -3.811, 0.0], [0.0, 0.0, -9.847]], "fractional_positions": {"Ti": "0.0000 0.5000 0.5119; 0.5000 0.0000 0.5119; 0.0000 0.0000 0.9881; 0.2500 0.7500 0.7500; 0.7500 0.2500 0.7500; 0.5000 0.5000 0.9881", "Sn": "0.2500 0.2500 0.2500; 0.7500 0.7500 0.2500", "O": "0.0000 0.5000 0.3080; 0.0000 0.5000 0.7111; 0.0000 0.0000 0.7889; 0.5000 0.0000 0.3080; 0.2500 0.2500 0.0327; 0.2500 0.2500 0.4673; 0.5000 0.0000 0.7111; 0.0000 0.0000 0.1920; 0.2500 0.7500 0.5505; 0.2500 0.7500 0.9495; 0.5000 0.5000 0.7889; 0.7500 0.2500 0.5505; 0.7500 0.7500 0.0327; 0.7500 0.7500 0.4673; 0.7500 0.2500 0.9495; 0.5000 0.5000 0.1920"}}, "run_times": ["a search with the learned potential PET-MAD, 3 runs (24 atoms): 56 to 78 s each on 16 vCPUs (AMD EPYC, Intel Xeon).", "PBEsol relaxation in VASP, 6 runs (24 atoms): 152 to 585 s each on 16 vCPUs (AMD EPYC, Intel Xeon).", "PBEsol forces on displaced atoms in VASP, 3 runs (24 atoms): 558 to 885 s each on 16 vCPUs (AMD EPYC).", "r²SCAN+rVV10 relaxation in VASP, 4 runs (24 atoms): 640 to 1,258 s each on 16 vCPUs (AMD EPYC, Intel Xeon).", "PBEsol permittivity and Born charges by perturbation theory in VASP, 4 runs (24 atoms): 632 to 1,533 s each on 16 vCPUs (AMD EPYC).", "r²SCAN+rVV10 forces on displaced atoms in VASP, 4 runs (24 atoms): 772 to 1,605 s each on 16 vCPUs (AMD EPYC, Intel Xeon).", "r²SCAN+rVV10 relaxation under constant forces in VASP (24 atoms): 566 s on 16 vCPUs (AMD EPYC).", "r²SCAN+rVV10 levels on a fine mesh in VASP (24 atoms): 432 s on 16 vCPUs (Intel Xeon).", "PBEsol relaxation under constant forces in VASP (24 atoms): 135 s on 16 vCPUs (AMD EPYC).", "PBEsol levels on a fine mesh in VASP, 4 runs (24 atoms): 203 to 447 s each on 16 vCPUs (AMD EPYC, Intel Xeon).", "LDA relaxation in VASP, 3 runs (24 atoms): 147 to 320 s each on 16 vCPUs (AMD EPYC, Intel Xeon).", "LDA forces on displaced atoms in VASP, 3 runs (24 atoms): 302 to 532 s each on 16 vCPUs (AMD EPYC).", "LDA permittivity and Born charges by perturbation theory in VASP (24 atoms): 658 s on 16 vCPUs (AMD EPYC).", "LDA relaxation under constant forces in VASP (24 atoms): 160 s on 16 vCPUs (AMD EPYC).", "LDA levels on a fine mesh in VASP (24 atoms): 221 s on 16 vCPUs (AMD EPYC).", "HSE06 single point in VASP, 3 runs (24 atoms): 485 to 854 s each on 32 vCPUs (AMD EPYC, Intel Xeon).", "dielectric-dependent hybrid single point in VASP (24 atoms): 823 s on 32 vCPUs (AMD EPYC)."]}